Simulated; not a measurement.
{"formula": "BiCuO2", "space_group": "P6_3/mmc", "property": "band gap", "method": {"name": "HSE06, without phonons or spin–orbit coupling, but for the values that name the coupling", "program": "dft", "known_error": "In our tests on 56 compounds of Tl, Pb or Bi, HSE06 without spin–orbit coupling missed the measured gap by 0.5 eV on average, and was usually too wide."}, "notes": ["HSE06's band edges were sought on its k-mesh, at points where the ground state's bands lie at or near their edges, and where its own levels pointed to a narrower gap. So a place that symmetry doesn't fix is usually taken from those bands, and is only rough.", "The change that spin–orbit coupling makes to the gap is from HSE06 made self-consistent with it.", "In our tests on 16 gaps under 4 eV, HSE06 with the coupling was 0.2 eV narrower than measured on average, and it can be 1 eV narrower in an ionic crystal.", "Coordinates of k are in the reciprocal axes of the conventional cell.", "The remaining notes are on the crystal's structure and ground state.", "r²SCAN binds monovalent Cu in oxides too weakly against divalent Cu and the metal, by about 0.1 eV for each Cu atom in our test against measurement. So it makes Cu₂O unstable against CuO and Cu, though the real one is stable."], "caution": "The crystal's structure or ground state is in some doubt; see the notes after the results.", "values": {"band_gap_eV": 1.48, "gap_type": "indirect", "valence_top_at": "K", "conduction_bottom_at": "Γ", "least_direct_gap_eV": 2.64, "least_direct_gap_at": "near k = (0.43, 0, 0)", "band_gap_with_spin_orbit_eV": 1.06, "least_direct_gap_with_spin_orbit_eV": 2.37}, "structure": {"cell": {"a": 3.721, "c": 11.479}, "sites": [["Bi", "2a", 0, 0, 0], ["Cu", "2c", "1/3", "2/3", 0.25], ["O", "4f", "1/3", "2/3", 0.0931]], "relaxed_in": "r²SCAN", "starting_structure": "a calculated one from the Alexandria database"}, "ground_state": {"method": "r²SCAN", "program": "dft", "energy_above_hull_meV_per_atom": 142, "band_gap_eV": 0.61, "band_gap_with_spin_orbit_eV": 0.24, "magnetic_order": "none"}, "notes_on_the_results": {"notes": ["The remaining notes are on the crystal's structure and ground state.", "Another structure of this formula, one from the Materials Project in space group P2_1/m, lies 92 meV per atom below the crystal."]}, "run_times": {"this_property": ["HSE06 single point with band energies, 2 runs (8 atoms): 9 s (50 k-points, bands at 2 k-points) and 13 s (147 k-points, bands at 6 k-points) on 16 vCPUs (AMD EPYC).", "HSE06+SOC single point with band energies (8 atoms, 50 k-points, bands at 2 k-points): 58 s on 16 vCPUs (AMD EPYC).", "Together these used 21 vCPU-minutes."]}}